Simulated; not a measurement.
{"formula": "SrSn4Se8", "space_group": "R-3m", "property": "relaxed structure and formation energy", "method": {"name": "r²SCAN+rVV10", "program": "dft"}, "notes": ["A learned potential took the relaxation's first steps, and DFT finished it. No distortion of lower symmetry was looked for, except any that an order of spins or orbitals brings, so the crystal may be unstable against one.", "The values with spin–orbit coupling rest on a further run, with no atom moved. All the others leave it out.", "The hull is built from a list of measured and predicted phases of these elements, in the same method. Most of those were relaxed by a learned potential and then loosely by DFT, which in a few left the potential's cell as it was.", "The states at the Fermi level are averaged over about 0.1 eV.", "A label such as Sn1 counts that element's sites, in the structure's order.", "The formation energy is relative to fcc Sr (ferromagnetic in r²SCAN+rVV10, unlike the real metal; the moments lower that metal by about 8 meV per Sr atom), grey Sn and trigonal Se.", "Our list of phases has no other structure of this formula, so none was compared."], "values": {"formation_energy_eV_per_atom": -0.664, "energy_above_hull_meV_per_atom": 84, "cohesive_energy_eV_per_atom": 3.54, "band_gap_eV": 0.0, "states_at_fermi_level_per_eV_per_atom": 0.4, "unenhanced_sommerfeld_coefficient_mJ_per_K2_per_mol_of_atoms": 0.95, "density_g_per_cm3": 5.01, "volume_Å3_per_atom": 30.46, "magnetic_order": "none", "formation_energy_with_spin_orbit_eV_per_atom": -0.659, "band_gap_with_spin_orbit_eV": 0.0, "states_at_fermi_level_with_spin_orbit_per_eV_per_atom": 0.41, "dimensions_of_bonding": 3, "is_polar": false, "nearest_neighbours_Å": {"Sn–Se": 2.75, "Sr–Se": 3.08}, "neighbours": {"Sr": "6 Se at 3.08 Å [SrSe₆ octahedron, angles 78 to 102°]", "Sn1": "6 Se at 2.80 Å [SnSe₆ octahedron]", "Sn2": "6 Se at 2.75 Å [SnSe₆ octahedron]", "Se1": "3 Sn at 2.75 Å", "Se2": "3 Sn (2 at 2.75 and 1 at 2.80 Å) and 1 Sr at 3.08 Å"}, "shortest_distances_of_other_pairs_Å": {"Sn–Sn": 3.92}, "lowest_mixture_of_other_formulas": [{"formula": "SnSe2", "space_group": "P-3m1", "share_of_atoms": 0.692, "formation_energy_eV_per_atom": -0.443, "structure_is_from": "the Materials Project"}, {"formula": "SnSe", "space_group": "Pnma", "share_of_atoms": 0.154, "formation_energy_eV_per_atom": -0.478, "structure_is_from": "the Materials Project"}, {"formula": "SrSe", "space_group": "Fm-3m", "share_of_atoms": 0.154, "formation_energy_eV_per_atom": -2.388, "structure_is_from": "the Materials Project"}], "energy_above_that_mixture_meV_per_atom": 84}, "structure": {"cell": {"a": 7.835, "c": 22.345}, "sites": [["Sr", "3a", 0, 0, 0], ["Sn", "3b", 0, 0, 0.5], ["Sn", "9d", 0.5, 0, 0.5], ["Se", "6c", 0, 0, 0.2368], ["Se", "18h", 0.164, 0.836, 0.0951]], "relaxed_in": "r²SCAN+rVV10", "before_relaxation": {"source": "a calculated one from the Alexandria database", "space_group": "R-3m", "cell": {"a": 7.956, "c": 22.929}, "sites": [["Sr", "3a", 0, 0, 0], ["Sn", "3b", 0, 0, 0.5], ["Sn", "9d", 0.5, 0, 0.5], ["Se", "6c", 0, 0, 0.2353], ["Se", "18h", 0.1621, 0.8379, 0.0962]]}}, "notes_on_the_results": {"notes": ["Through its 6 Se, Sr shares edges with 6 Sn, and corners with 6 Sn. Through its 6 Se, Sn1 shares edges with 6 Sn, and corners with 6 Sr. Through its 6 Se, Sn2 shares edges with 2 Sr and 6 Sn.", "No moments survive from a start with parallel spins. The first, coarse run had moments, which died in the relaxation."], "on_the_method": {"known_error": "On compounds with a large volume per atom in our tests, it missed measured formation enthalpies by 0.06 eV per atom and volumes by 1.7% on average. Its competing phases and elements may have used any of our builds. Put on one zero, their energies agreed within 0.13 meV per atom in nine of ten, but about one magnetic run in fifty ended in another state."}}, "run_times": {"relaxation_and_ground_state": ["The learned potential PET-MAD, first guess at the structure, which DFT may not use (13 atoms): 12 s on 4 vCPUs (AMD EPYC).", "r²SCAN+rVV10 single point, 2 runs (13 atoms): 12 s (108 k-points, light settings) and 15 s (25 k-points, spin-polarised) on 4 vCPUs (AMD EPYC).", "r²SCAN+rVV10 single point, 2 runs (13 atoms): 6 s (108 k-points, spin-polarised, light settings) and 9 s (245 k-points) on 16 vCPUs (AMD EPYC).", "r²SCAN+rVV10 relaxation, 2 runs (13 atoms, 100 k-points, spin-polarised, 6 steps): 15 to 26 s each on 16 vCPUs (AMD EPYC).", "r²SCAN+rVV10 single point with band energies (13 atoms, 5×5×5 k-mesh, bands at 90 k-points): 17 s on 16 vCPUs (AMD EPYC).", "r²SCAN+rVV10 single point with density of states (13 atoms, 4×4×4 k-mesh, 8×8×8 k-mesh for the density of states): 20 s on 16 vCPUs (AMD EPYC).", "r²SCAN+rVV10+SOC single point with density of states (13 atoms, 4×4×4 k-mesh, 8×8×8 k-mesh for the density of states): 42 s on 16 vCPUs (AMD EPYC).", "Together these used 39 vCPU-minutes."]}}